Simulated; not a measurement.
{"formula": "ScVO4", "space_group": "Cmcm", "property": "point defect", "of": {"defect": "interstitial H"}, "method": {"name": "DD-RSH-CAM supercell at one k-point, with the atoms held where r²SCAN left them after a search in PBEsol, and corrected for its size", "program": "Our DFT code for the hybrid's energies, with VASP 6.6.1 for the search and the defect's orbitals, our DFT code for the band gap and the permittivities, and pydefect 0.10.1 for the correction", "known_error": "Hydrogen's levels were 0.13 eV from measured ones on average in eight semiconductors, though in wide gaps it came out deep where a shallow state is also seen. Those checks against measurement, and any on this hybrid's levels in the notes, took its energies from VASP, and weren't repeated with our DFT code's, which are used here."}, "notes": ["Charges from +1 to −1 were calculated, in a supercell of 72 atoms whose images lie 9.5 Å apart. There, at one mean-value k-point, away from Γ, VASP relaxed twelve defect structures with PBEsol, and then, with r²SCAN, the best at each charge that the defect held. A relaxation stops, often at its first step in the second functional, once it is predicted to gain under 4 meV more in the first or 8 meV in the second, and that gain is counted. One that runs out of steps may have up to 50 meV left. The size correction (after Kumagai and Oba) uses a static permittivity of 12.6 to 14.8 by axis.", "Only its likeliest places were calculated, so a lower one may have been missed. Only the nearest neighbours are listed, so longer bonds may be left out.", "The remaining notes are on the crystal's structure and ground state.", "In our tests on thirteen oxides of pentavalent V, the gap in r²SCAN was from 13% narrower than the measured one to 30% wider, and more often wider."], "caution": "Some of these results are doubtful; see the notes after them.", "structure": {"cell": {"a": 5.682, "b": 8.43, "c": 6.518}, "sites": [["Sc", "4a", 0, 0, 0], ["V", "4c", 0, 0.3599, 0.25], ["O", "8f", 0, 0.2449, 0.0433], ["O", "8g", 0.24, 0.9752, 0.25]], "relaxed_in": "r²SCAN", "starting_structure": "a calculated one from the Open Quantum Materials Database"}, "values": {"host_band_gap_eV": 6.25, "stable_charges": [1, 0], "transition_levels": [{"charges": "+1/0", "above_valence_band_eV": 3.3, "below_conduction_band_eV": 2.96}]}, "ground_state": {"method": "r²SCAN", "program": "our DFT code", "energy_above_hull_meV_per_atom": 13, "magnetic_order": "none"}, "notes_on_the_results": {"notes": ["VASP then ran DD-RSH-CAM on three of the defect's structures and on the perfect cell, with the atoms held. Those are the states that were stable in r²SCAN or might become so, and the hybrid hasn't tested any other charge. The valence-band top is the perfect cell's highest level, moved by r²SCAN's step from its k-point to the true top, and the gap of 6.3 eV is DD-RSH-CAM's by our DFT code. DD-RSH-CAM's share of exact exchange falls from 100% at short range to 24% at long range, which is the inverse of the crystal's electronic permittivity, and is half way between at 0.4 Å. Where a band edge is made of d levels whose shell isn't full, DD-RSH-CAM's gap can be far too wide: by 1 to 3 eV in the monoxides from MnO to NiO (Liu et al., 2020, J. Phys.: Condens. Matter 32, 015502). In our tests it is 0.7 eV too wide in TiO₂, whose shell is empty, and in LiCoO₂, whose cobalt has no moment, it is 6.5 eV where HSE06 gives 4.2. Our DFT code then ran each of VASP's DD-RSH-CAM supercells again, with its own PAW files, starting from VASP's spins, and sought no other spin. The hybrid's energies and forces, the potentials for its size corrections and the perfect cell's levels are all our DFT code's. VASP's runs give only the shapes and heights of the defect's orbitals, which decide whether a state counts, and the atoms' shares of the spin.", "As the Fermi level rises through the gap, the defect's charge goes from +1 to 0. (+1/0) lies 3.30 eV above the valence-band top and 2.96 eV below the conduction-band bottom. No negative state was found to be stable in the gap.", "Counting from the valence-band top, the study from r²SCAN's energies, in HSE06's gap of 4.6 eV, has (+1/0) at 3.45 eV. That puts (+1/0) 1.17 eV below HSE06's conduction-band bottom.", "At a charge of +1, it has 2 O at 1.13 to 1.30 Å. At a charge of 0, with one unpaired electron and 89% of the atoms' spin on one V, it has 1 O at 1.00 Å.", "At a charge of 0, DD-RSH-CAM leaves a force of 1.4 eV/Å, net of any in the perfect cell, on an atom, so that state might gain up to some tenths of an eV by relaxing.", "The remaining notes are on the crystal's structure and ground state.", "The crystal lies 13 meV per atom above another structure of this formula, a measured one (COD 4501809) in space group I4_1/amd."]}, "run_times": {"this_property": ["Our DFT code, r²SCAN DFPT permittivity and Born charges with their ground state (12 atoms, 60 k-points, further k-points of its own for the field's response): 11 s on 16 vCPUs (AMD EPYC).", "Our DFT code, RPA@r²SCAN dielectric matrix at one q-point with its ground state (12 atoms, 4 k-points, 651 empty bands, 150 eV screening cutoff): 9 s on 16 vCPUs (AMD EPYC).", "Our DFT code, DD-RSH-CAM single point (12 atoms, 45 k-points): 33 s on 16 vCPUs (AMD EPYC).", "Our DFT code, DD-RSH-CAM's screened stand-in single point with band energies (12 atoms, 45 k-points, bands at 5 k-points): 49 s on 16 vCPUs (AMD EPYC).", "Our DFT code, r²SCAN single point (12 atoms, 60 k-points): 7 s on 4 vCPUs (AMD EPYC).", "Our DFT code, HSE06 single point with band energies (12 atoms, 45 k-points, bands at 5 k-points): 53 s on 16 vCPUs (AMD EPYC).", "Our DFT code, r²SCAN single point with band energies (12 atoms, 180 k-points, bands at 4 k-points): 8 s on 4 vCPUs (AMD EPYC).", "Our DFT code, r²SCAN DFPT Γ-point phonons, permittivity and Born charges with their ground state (12 atoms, 60 k-points, further k-points of its own for the field's response): 19 s on 16 vCPUs (AMD EPYC).", "pydefect, finite-size charge corrections, 16 runs: 2 to 4 s each on 4 vCPUs, summing to 45 s.", "Our DFT code, DD-RSH-CAM single point of a supercell, 4 runs (1 k-point): from 2.8 min (73 atoms) to 30 min (73 atoms, spin-polarised) on 4 vCPUs (Intel Xeon), summing to 40 min.", "Its runs, timed or not, include those on the perfect crystal, and the semilocal search for the defect's structures."]}}